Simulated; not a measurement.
{"material": "amorphous Si₄₆N₄₀H₁₄ at 2.864 g/cm³", "nominal_atomic_percent": {"H": 14.0, "N": 40.0, "Si": 46.0}, "how_its_cells_were_made": "Learned potentials (NEPs) cooled 6 melts of about 110 atoms (starting temperature 3900 to 4000 K) at 8.5 to 35 K/ps, at the stated density. Of several coolings of each, the amorphous one of lowest energy was annealed by the learned potential PET-MAD. The amorphous ones were 6 from NEP89. VASP, in r²SCAN+rVV10 without spin, then relaxed each glass's atoms at 0 K. Springs hindered gas molecules from forming while it was hot. The density is an input. So fast a quench leaves far more dangling bonds than a real film has, and the composition may really crystallise or unmix.", "cell": "Number 5 of 6. One cell's values scatter about the glass's.", "atoms_in_the_cell": {"H": 16, "N": 44, "Si": 51}, "structure": {"method": "A learned potential's quench, last relaxed in r²SCAN+rVV10 by our DFT code.", "cubic_cell_side_angstrom": 10.618, "positions_angstrom": {"H": [[2.82, 2.54, 0.63], [6.68, 7.75, 1.56], [2.21, 5.64, 8.06], [9.89, 3.82, 1.39], [1.64, 0.84, 0.62], [5.67, 4.24, 9.83], [4.73, 4.98, 6.06], [8.21, 1.77, 0.39], [7.83, 0.53, 9.33], [9.42, 1.81, 9.3], [6.59, 4.44, 5.7], [9.87, 4.24, 3.33], [6.73, 8.92, 0.09], [7.23, 6.29, 10.39], [7.57, 8.87, 3.01], [3.18, 5.26, 2.25]], "N": [[0.28, 7.73, 9.12], [1.3, 4.22, 6.28], [4.22, 8.27, 2.01], [3.69, 0.78, 9.15], [6.7, 10.48, 7.03], [8.62, 6.3, 7.98], [5.65, 1.54, 4.98], [6.19, 0.3, 2.45], [7.08, 4.29, 3.65], [7.95, 2.2, 6.59], [2.32, 2.07, 7.51], [2.87, 5.94, 4.72], [8.13, 0.26, 4.76], [2.54, 8.74, 4.95], [1.69, 6.74, 0.74], [9.54, 0.16, 2.22], [8.7, 6.11, 2.39], [3.96, 0.12, 6.51], [0.15, 7.7, 3.76], [5.23, 9.32, 4.39], [3.52, 0.39, 3.63], [5.39, 5.52, 1.7], [2.51, 9.11, 10.27], [10.22, 8.13, 6.54], [5.54, 2.36, 7.77], [3.36, 3.07, 4.92], [6.86, 4.71, 6.65], [9.59, 0.13, 7.31], [8.65, 6.22, 5.17], [7.9, 3.66, 8.97], [0.2, 10.23, 4.83], [6.22, 6.84, 3.87], [10.3, 10.41, 10.2], [5.83, 1.99, 10.52], [8.38, 8.85, 8.58], [6.69, 7.69, 6.53], [9.99, 8.15, 1.07], [1.55, 9.89, 7.66], [3.98, 0.29, 1.23], [7.43, 4.14, 0.89], [8.47, 8.64, 3.42], [1.41, 9.71, 2.26], [9.73, 5.6, 10.39], [4.91, 2.69, 2.56]], "Si": [[4.29, 1.96, 4.03], [9.24, 10.12, 3.78], [4.05, 4.68, 4.78], [2.88, 3.65, 10.22], [5.64, 8.77, 9.72], [3.76, 9.96, 5.01], [0.72, 4.45, 3.01], [3.13, 7.73, 0.59], [4.77, 9.86, 2.71], [7.64, 6.23, 6.61], [4.63, 2.27, 9.25], [5.48, 4.31, 2.95], [6.91, 1.1, 3.87], [7.03, 3.26, 7.53], [9.53, 7.73, 8.1], [1.32, 2.73, 8.8], [9.04, 10.39, 9.0], [7.69, 5.88, 3.78], [1.25, 9.01, 3.84], [5.34, 1.44, 1.44], [2.34, 0.56, 2.0], [1.26, 5.39, 5.02], [8.9, 4.93, 1.15], [1.13, 2.27, 2.91], [2.8, 0.48, 7.71], [3.9, 10.15, 10.26], [4.57, 6.72, 9.7], [5.62, 7.83, 5.14], [8.22, 2.96, 3.52], [0.13, 7.01, 0.03], [10.56, 3.88, 7.35], [10.23, 6.96, 5.27], [0.44, 1.48, 4.9], [9.77, 1.91, 1.86], [3.08, 6.85, 7.92], [2.09, 5.15, 1.26], [6.81, 8.93, 7.78], [5.48, 1.0, 6.63], [0.16, 9.76, 6.6], [10.58, 1.53, 10.23], [10.52, 9.77, 1.18], [6.17, 5.3, 0.14], [1.78, 8.54, 8.77], [5.55, 7.13, 2.27], [9.49, 7.6, 2.58], [8.15, 0.54, 6.45], [2.05, 2.7, 5.97], [9.16, 4.94, 8.85], [7.37, 2.84, 10.44], [3.39, 7.3, 5.64], [9.27, 2.86, 5.66]]}}, "density": {"method": "It's an input.", "g_per_cm3": 2.86}, "pressure": {"method": "The static pressure at that density, in r²SCAN+rVV10 by our DFT code.", "known_error": "It was within 1.5 GPa of VASP's in 19 films. It depends on the quench, and isn't a prediction of a deposited film's stress.", "gpa": 5.8}, "thermal_conductivity": {"method": "Calculated by the harmonic theory of Allen and Feldman, in r²SCAN+rVV10 without spin, by our plane-wave PAW DFT code. That relaxed the cell's atoms again at its volume, to 0.003 eV/Å, and found its force constants by perturbation theory, at 500 eV and the k-point (¼, ¼, ¼). They were interpolated to 4×4×4 wavevectors, with the long-ranged forces of the Born charges. A mode's diffusivity sums its couplings to the others by the heat flux, and we gave that sum's delta function a Gaussian's standard deviation of 1.7 meV, which is four spacings of the lower half of the modes. The modes have Bose–Einstein statistics, and the structure is frozen at every temperature. Anharmonicity, the long free paths of sound waves, any electrons' heat and a film's interfaces are left out.", "known_error": "It failed its check, and can read far too low. For 17 films of silicon nitride, silicon and carbon at room temperature, it gave a median 0.7 of the measured value, and 0.4 to 1.0 for eight in ten. It told them apart no better than one constant does. Hydrogenated silicon came out at a third of the measured value, and a bulk diamond-like carbon at under a tenth. Three carbon films read 0.8 to 1.5 at room temperature, and 0.4 to 0.9 at 100 K.", "cautions": ["Some of these results are doubtful; see the notes after them."], "at_300_k_w_per_m_k": 1.17, "along_x_y_and_z_at_300_k_w_per_m_k": [1.1, 1.15, 1.27], "by_temperature_w_per_m_k": {"100 K": 0.466, "150 K": 0.731, "200 K": 0.927, "250 K": 1.07, "300 K": 1.17, "400 K": 1.31, "500 K": 1.39, "600 K": 1.45}, "notes_on_the_results": {"cautions": ["In this cell, halving or doubling the Gaussian changes the value at 100 K by 18%."]}}, "dielectric_response": {"method": "Perturbation theory in r²SCAN+rVV10 by our DFT code, on a shifted 2×2×2 mesh, with the ions' part from the harmonic modes at Γ. One soft mode can dominate that part in a cell.", "known_error": "These weren't checked against measurements, and defect levels in a quenched cell's gap can inflate them. In 16 cells the electronic constant was a median 7% above that of a method in VASP, and the static one 11%.", "electronic_dielectric_constant": 5.84, "static_dielectric_constant": 9.98, "mean_born_charges_e": {"H": -0.46, "N": -2.74, "Si": 2.51}}, "run_times": ["r²SCAN+rVV10 relaxation, perturbation theory with a field and Allen–Feldman sums in our DFT code (111 atoms): 678 s on 16 vCPUs (AMD EPYC)."]}